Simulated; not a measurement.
{"formula": "C19H18O3", "space_group": "P-1", "property": "band gap", "method": {"name": "HSE06, without phonons or spin–orbit coupling, but for the values that name the coupling", "program": "dft", "known_error": "In our tests on crystals of molecules or rare-gas atoms, HSE06's gap was 2 to 4.6 eV narrower than our G₀W₀'s and 3.8 narrower than one measured band gap, though 0.3 above one edge of absorption."}, "notes": ["HSE06's band edges were sought on its k-mesh, at points where the ground state's bands lie at or near their edges, and where its own levels pointed to a narrower gap. So a place that symmetry doesn't fix is usually taken from those bands, and is only rough.", "Coordinates of k are in the reciprocal axes of the conventional cell."], "values": {"band_gap_eV": 4.03, "gap_type": "indirect", "valence_top_at": "zone-boundary point k = (−0.5, 0.5, 0.5)", "conduction_bottom_at": "zone-boundary point k = (0.5, 0, −0.5)", "least_direct_gap_eV": 4.06, "least_direct_gap_at": "near k = (−0.54, 0.37, 0.28)", "band_gap_with_spin_orbit_eV": 4.03}, "structure": {"cell": {"a": 7.876, "b": 9.323, "c": 11.384, "alpha": 104.58, "beta": 108.99, "gamma": 102.46}, "sites": [["C", "2i", 0.0559, 0.2233, 0.1626], ["C", "2i", 0.0627, 0.3655, 0.2429], ["C", "2i", 0.0701, 0.7315, 0.4036], ["C", "2i", 0.1187, 0.2193, 0.0613], ["C", "2i", 0.1303, 0.6519, 0.2976], ["C", "2i", 0.1314, 0.5042, 0.2226], ["C", "2i", 0.1384, 0.2951, 0.6376], ["C", "2i", 0.1593, 0.8002, 0.3214], ["C", "2i", 0.1908, 0.7775, 0.548], ["C", "2i", 0.1899, 0.3557, 0.0395], ["C", "2i", 0.1967, 0.4988, 0.1199], ["C", "2i", 0.2161, 0.9236, 0.6352], ["C", "2i", 0.2299, 0.9503, 0.3067], ["C", "2i", 0.2884, 0.6829, 0.5973], ["C", "2i", 0.3376, 0.9752, 0.768], ["C", "2i", 0.3342, 0.6399, 0.0085], ["C", "2i", 0.3915, 0.3108, 0.5697], ["C", "2i", 0.4104, 0.734, 0.7304], ["C", "2i", 0.4361, 0.8805, 0.8157], ["H", "2i", -0.0004, 0.1168, 0.1786], ["H", "2i", 0.011, 0.3698, 0.3208], ["H", "2i", 0.1134, 0.1084, -0.0021], ["H", "2i", 0.1461, 1.0257, 0.3254], ["H", "2i", 0.1408, 0.9981, 0.5978], ["H", "2i", 0.2283, 0.9318, 0.2077], ["H", "2i", 0.2331, 0.3491, 0.9577], ["H", "2i", 0.2371, 0.5528, 0.9121], ["H", "2i", 0.2689, 0.569, 0.5303], ["H", "2i", 0.3772, 1.013, 0.3779], ["H", "2i", 0.3562, 0.0902, 0.8324], ["H", "2i", 0.3512, 0.7561, 0.0021], ["H", "2i", 0.4092, 0.297, 0.4772], ["H", "2i", 0.4368, 0.2263, 0.6128], ["H", "2i", 0.4711, 0.62, 0.0395], ["H", "2i", 0.4739, 0.4285, 0.6412], ["H", "2i", 0.4867, 0.6603, 0.7682], ["H", "2i", 0.4653, 0.0788, 0.0814], ["O", "2i", 0.1918, 0.2841, 0.5359], ["O", "2i", 0.2497, 0.3235, 0.7501], ["O", "2i", 0.2591, 0.6376, 0.1067]], "relaxed_in": "r²SCAN+rVV10", "starting_structure": "a measured one from the Crystallography Open Database"}, "ground_state": {"method": "r²SCAN+rVV10", "program": "dft", "energy_above_hull_meV_per_atom": 230, "band_gap_eV": 3.25, "magnetic_order": "none"}, "notes_on_the_results": {"notes": ["Spin–orbit coupling doesn't change the gap in r²SCAN on this structure, and so is taken not to change HSE06's.", "The remaining notes are on the crystal's structure and ground state.", "Its volume ends 5% smaller than in the measured structure from which it began. The calculation leaves out thermal and zero-point expansion."]}, "run_times": {"this_property": ["HSE06 single point with band energies (80 atoms, 12 k-points, bands at 7 k-points): 76 s on 32 vCPUs (Intel Xeon).", "r²SCAN single point, 2 runs (80 atoms): 20 s (60 k-points) and 22 s (18 k-points) on 16 vCPUs.", "r²SCAN single point with band energies, 2 runs (80 atoms, 18 k-points): 21 s (bands at 59 k-points) and 30 s (bands at 84 k-points) on 16 vCPUs (AMD EPYC).", "r²SCAN+SOC single point with band energies (80 atoms, 18 k-points, with a search for the band edges over many further k-points): 24 s on 16 vCPUs (AMD EPYC).", "Together these used 72 vCPU-minutes.", "Of these, the runs added for a study of the band edges with spin–orbit coupling (methods run: r²SCAN, r²SCAN+SOC) used 31 vCPU-minutes.", "A calculation may also rest on runs that weren't added for it."]}}